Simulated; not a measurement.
{"formula": "Sc2Cu3Si", "space_group": "P6_3/mmc", "property": "electric field gradients and quadrupole couplings", "method": {"name": "r²SCAN", "program": "dft", "known_error": "In our tests on 74 crystals, 83 quadrupole couplings of various elements lay typically 10% from the measured ones, and within 25% four times in five, though small ones can be far off."}, "notes": ["The gradients are for atoms at rest. Vzz is the tensor's principal value of largest size. A coupling is the size of eQVzz/h, for the isotope's tabulated quadrupole moment Q (Stone, IAEA, INDC(NDS)-0833, 2021)."], "caution": "Some of these results are doubtful; see the notes after them.", "structure": {"cell": {"a": 5.078, "c": 7.897}, "sites": [["Sc", "4f", "1/3", "2/3", 0.0508], ["Cu", "6h", 0.8316, 0.6632, 0.25], ["Si", "2a", 0, 0, 0]], "relaxed_in": "r²SCAN", "starting_structure": "a calculated one from the Alexandria database"}, "values": {"sites": {"Sc": {"Vzz_1e21_V_per_m2": -1.5, "asymmetry": 0.0, "isotope": "45Sc", "quadrupole_coupling_size_MHz": 7.99, "highest_NQR_line_MHz": 1.71}, "Cu": {"Vzz_1e21_V_per_m2": 2.7, "asymmetry": 0.24, "Vzz_axis": "along c", "isotope": "63Cu", "quadrupole_coupling_size_MHz": 14.4, "highest_NQR_line_MHz": 7.25}, "Si": {"Vzz_1e21_V_per_m2": 1.03, "asymmetry": 0.0}}}, "ground_state": {"method": "r²SCAN", "program": "dft", "energy_above_hull_meV_per_atom": 8, "magnetic_order": "none"}, "notes_on_the_results": {"notes": ["By Löwdin's projections, Cu's d orbitals hold 9.69 electrons, and dxy + dx²−y² − (dxz + dyz)/2 − dz² is +0.04, with z along the axis of Vzz. These counts move charge from anions to cations, so they compare only between sites with like neighbours, and to about 0.03 electron. A positive imbalance makes Vzz more positive, but uneven p orbitals, which aren't counted, often outweigh it.", "At Sc and Si, a coarser mesh of k-points may change the gradient by up to a quarter, or by 0.04 × 10²¹ V/m² where it is small."]}, "run_times": {"this_property": ["r²SCAN single point with electric field gradients (12 atoms, 1,352 k-points): 12 s on 16 vCPUs (AMD EPYC).", "r²SCAN single point with electric field gradients (12 atoms, 700 k-points): 20 s on 4 vCPUs (AMD EPYC).", "r²SCAN single point (12 atoms, 700 k-points): 30 s on 4 vCPUs (AMD EPYC).", "Together these used 6.5 vCPU-minutes."]}}